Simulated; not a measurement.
{"formula": "La3Au9In2", "space_group": "Immm", "property": "orbital make-up of the electronic states", "method": {"name": "r²SCAN, with Löwdin's projections of the states", "program": "our DFT code", "known_error": "In our tests on 61 crystals, our DFT code and VASP agreed within 0.05 eV on a centre and 1 point on a share nine times in ten, but another choice of orbitals often changes a share by 10 to 60% of itself, and typically moves a centre by 0.1 eV, or by 0.3 for an early metal's d and 0.7 for a metal's p."}, "notes": ["Our DFT code projects the states on free atoms' orbitals, made orthogonal by Löwdin's method, and our own script averages over energy, so counts and shares are approximate.", "A shell's centre is the mean energy of the middle 80% of its filled states, over all its element's atoms, and its marks are the means around their 10% and 90% points. Its count includes its share of the bonds, so a formally empty shell has one too.", "Energies are from the Fermi level, and states are counted down to −12 eV, or −17 for La 5d, In 5s and In 5p. A shell may have gaps between its marks, so its centre is a mean and needn't be a level. Weight in a distant band can pull a mark far out, and the centre too.", "Densities of states are of both spins, and are converged to about 5%, except beside narrow peaks and in dips. Those at the Fermi level are averaged over about 0.1 eV, so beside a steep edge they take in its tail.", "The rest of the states lies in shells that aren't named, such as most elements' outer s, or in no orbital, as between the atoms. Most metals' empty p shells aren't projected on, so their neighbours' counts and shares take in part of that weight.", "The d shell of La is wide enough to take in part of the neighbours' states, so its weight in the filled states and at the Fermi level can be too high.", "The f shell of La is empty in the free atom, so its count is mixed in from other states, and its weight in the filled states and at the Fermi level depends much on the projection.", "These states are calculated without spin–orbit coupling, which would split Au 5d and In 5p."], "structure": {"cell": {"a": 4.675, "b": 9.614, "c": 14.008}, "sites": [["La", "2a", 0, 0, 0], ["La", "4i", 0, 0, 0.2848], ["Au", "2d", 0.5, 0, 0.5], ["Au", "8l", 0, 0.2929, 0.1404], ["Au", "8l", 0, 0.3592, 0.3441], ["In", "4h", 0, 0.1811, 0.5]], "relaxed_in": "r²SCAN", "starting_structure": "a calculated one from the Alexandria database"}, "values": {"filled_shells": {"La 5d": {"electrons_per_atom": 2.1, "centre_eV": -2.84, "lower_mark_eV": -6.3, "upper_mark_eV": -0.3}, "La 4f": {"electrons_per_atom": 0.2, "centre_eV": -2.19, "lower_mark_eV": -5.6, "upper_mark_eV": -0.2}, "Au 5d": {"electrons_per_atom": 9.6, "centre_eV": -4.67, "lower_mark_eV": -6.0, "upper_mark_eV": -3.0}, "In 5s": {"electrons_per_atom": 1.3, "centre_eV": -5.8, "lower_mark_eV": -8.5, "upper_mark_eV": -1.2}, "In 5p": {"electrons_per_atom": 2.3, "centre_eV": -3.39, "lower_mark_eV": -6.7, "upper_mark_eV": -0.4}}, "states_at_the_fermi_level_per_eV_per_atom": 0.44, "mean_states_per_eV_per_atom_in_ranges_from_the_fermi_level": {"−1.5 to 0 eV": 0.39, "−0.3 to 0 eV": 0.46, "0 to 0.3 eV": 0.46, "0 to 1.5 eV": 0.98}, "shares_at_the_fermi_level_percent": {"La 5d": 39, "In 5p": 16, "Au 5d": 9, "La 4f": 5, "In 5s": 2, "the rest": 29}, "states_at_the_fermi_level_per_eV_per_atom_of_its_element": {"La 5d": 0.8, "La 4f": 0.11, "Au 5d": 0.063, "In 5s": 0.055, "In 5p": 0.49}}, "ground_state": {"method": "r²SCAN", "program": "our DFT code", "energy_above_hull_meV_per_atom": 42, "magnetic_order": "none"}, "notes_on_the_results": {"notes": ["Within 1.5 eV of the Fermi level the density of states, per eV and atom and averaged over about 0.1 eV, is highest (3.45) at +1.45 eV. Within 1.5 eV of the Fermi level it is lowest (0.31) at −1.10 eV."]}, "run_times": {"this_property": ["Our DFT code, r²SCAN single point with density of states (14 atoms, 9×9×9 k-mesh, 16×16×16 k-mesh for the density of states): 2.4 min on 16 vCPUs (AMD EPYC)."]}}